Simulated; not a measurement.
{"material": "amorphous Al₇₅Si₁₆Y₉ oxynitride with 39% N", "nominal_atomic_percent": {"Al": 32.3, "N": 22.21, "O": 34.73, "Si": 6.89, "Y": 3.88}, "how_its_cells_were_made": "The learned potential PET-MAD-S 1.6 cooled 6 melts of about 101 atoms (starting temperature 3400 to 4100 K) at 75 to 90 K/ps, with its pressure corrected to DFT's, to 45% of their starting temperature, and then to 300 K in a few ps. VASP, in r²SCAN+rVV10 without spin, then relaxed each glass's atoms and volume at 0 K. Springs kept the hot anions from pairing. So fast a quench leaves more disorder than a real glass has, and the composition may really crystallise or unmix.", "cell": "Number 4 of 6. One cell's values scatter about the glass's.", "atoms_in_the_cell": {"Al": 33, "N": 23, "O": 35, "Si": 7, "Y": 4}, "structure": {"method": "A learned potential's quench, last relaxed in r²SCAN+rVV10 by our DFT code.", "cubic_cell_side_angstrom": 10.468, "positions_angstrom": {"Al": [[3.05, 3.98, 8.0], [0.9, 9.21, 7.05], [5.26, 3.01, 9.67], [6.22, 0.28, 5.75], [6.38, 0.16, 10.45], [5.6, 5.87, 8.72], [7.64, 7.87, 9.76], [3.25, 9.45, 5.73], [7.59, 0.68, 2.52], [7.39, 5.8, 4.16], [1.21, 2.24, 5.98], [10.39, 3.82, 0.92], [6.49, 3.19, 4.49], [2.36, 1.92, 0.5], [8.48, 9.69, 7.75], [2.46, 7.12, 7.33], [4.88, 5.6, 5.99], [10.46, 10.36, 4.31], [10.35, 3.83, 8.18], [7.79, 8.77, 4.78], [5.75, 8.85, 7.61], [0.96, 4.81, 3.71], [5.18, 2.03, 2.22], [8.13, 6.33, 7.18], [8.39, 2.04, 9.8], [1.57, 9.0, 10.44], [0.28, 0.53, 1.67], [8.05, 4.66, 9.52], [7.33, 3.69, 1.72], [10.19, 7.01, 8.56], [10.27, 7.29, 5.31], [9.25, 2.96, 5.19], [4.78, 8.14, 10.19]], "N": [[9.28, 5.33, 8.33], [2.84, 4.81, 3.89], [6.75, 2.03, 5.94], [7.21, 9.29, 6.48], [7.2, 5.41, 2.32], [6.95, 2.33, 2.85], [3.52, 7.02, 5.8], [5.4, 7.33, 1.24], [9.56, 8.73, 4.36], [6.27, 9.1, 9.47], [6.94, 6.07, 9.96], [8.56, 7.85, 8.26], [4.69, 10.1, 6.69], [0.61, 7.36, 6.97], [8.65, 3.58, 0.45], [3.41, 1.58, 1.98], [0.87, 7.25, 10.05], [7.07, 3.2, 8.82], [1.0, 6.64, 4.1], [3.94, 4.05, 6.36], [2.59, 2.04, 4.81], [10.2, 9.99, 8.16], [1.49, 0.43, 10.09]], "O": [[1.47, 9.7, 5.45], [0.33, 3.69, 4.87], [4.79, 2.97, 3.84], [6.35, 5.96, 7.1], [1.36, 3.56, 7.3], [5.28, 1.24, 9.64], [1.3, 0.38, 3.14], [5.9, 0.13, 1.71], [3.16, 2.64, 9.47], [9.0, 3.07, 6.96], [0.12, 5.03, 2.17], [3.35, 9.07, 10.35], [8.63, 6.44, 5.49], [2.89, 5.57, 0.67], [6.87, 10.21, 4.05], [7.98, 0.77, 0.47], [5.53, 3.41, 0.96], [8.18, 7.71, 1.02], [10.1, 2.19, 9.08], [9.34, 0.5, 2.76], [3.7, 10.14, 4.05], [8.09, 4.06, 4.52], [5.82, 5.09, 4.61], [0.74, 2.29, 1.28], [2.44, 5.72, 8.47], [10.14, 1.35, 5.34], [0.48, 9.22, 1.35], [3.57, 7.25, 3.16], [6.78, 7.55, 3.99], [4.63, 4.48, 8.91], [4.71, 7.4, 8.49], [1.65, 1.12, 7.48], [2.57, 8.91, 7.65], [0.79, 4.45, 9.94], [7.9, 0.92, 8.23]], "Si": [[6.91, 6.58, 1.19], [2.7, 6.53, 4.33], [2.79, 0.99, 3.48], [0.56, 0.85, 8.72], [3.51, 3.47, 4.82], [7.54, 2.35, 7.39], [1.78, 5.8, 10.02]], "Y": [[5.18, 8.78, 2.99], [10.21, 7.42, 2.19], [4.38, 5.36, 2.18], [3.51, 0.35, 8.62]]}}, "density": {"method": "The volume that VASP's r²SCAN+rVV10 gave after the learned potential's quench.", "known_error": "It was 4% from the measured density (root mean square) in 45 oxide glasses and dense films.", "g_per_cm3": 3.37}, "thermal_conductivity": {"method": "Calculated by the harmonic theory of Allen and Feldman, in r²SCAN+rVV10 without spin, by our plane-wave PAW DFT code. That relaxed the cell's atoms again at its volume, to 0.003 eV/Å, and found its force constants by perturbation theory, at 500 eV and Γ. They were interpolated to 4×4×4 wavevectors, with the long-ranged forces of the Born charges. A mode's diffusivity sums its couplings to the others by the heat flux, and we gave that sum's delta function a Gaussian's standard deviation of 1.5 meV, which is four spacings of the lower half of the modes. The modes have Bose–Einstein statistics, and the structure is frozen at every temperature. Anharmonicity, the long free paths of sound waves, any electrons' heat and a film's interfaces are left out.", "known_error": "It usually reads low, and it failed its check on films. For about 55 bulk oxide glasses at room temperature, it gave a median 0.8 of the measured value, and 0.65 to 1.1 for eight in ten. About a quarter of those were measured as diffusivities, which we multiplied by our own heat capacities. For 19 oxide and nitride films the median was 0.8 too, but that range was 0.5 to 1.6, and it predicted the changes between one laboratory's films no better than assuming none. In–Zn and In–Ga–Zn oxides read 0.45 to 0.75, and no oxide of Hf or Zr could be checked. Other temperatures are nearly unchecked, and the cold values can be much lower still, as Si₃N₄'s was at 100 K.", "at_300_k_w_per_m_k": 1.3, "along_x_y_and_z_at_300_k_w_per_m_k": [1.35, 1.27, 1.29], "by_temperature_w_per_m_k": {"100 K": 0.498, "150 K": 0.793, "200 K": 1.02, "250 K": 1.18, "300 K": 1.3, "400 K": 1.46, "500 K": 1.55, "600 K": 1.6}}, "dielectric_response": {"method": "Perturbation theory in r²SCAN+rVV10 by our DFT code, on a shifted 2×2×2 mesh, with the ions' part from the harmonic modes at Γ. One soft mode can dominate that part in a cell.", "known_error": "These weren't themselves checked against measurements. In 356 oxide cells both constants were a median 2% above those of a method in VASP, whose static constant erred by about 25% against measured oxides. That one was 1.6 to 1.8 times too high for five of nine films with much La or Zr, and only 0.4 to 0.6 of the four highest measured constants, those of Nb₂O₅, SrTa₂O₆, LaLuO₃ and a bismuth borate.", "electronic_dielectric_constant": 3.52, "static_dielectric_constant": 11.0, "mean_born_charges_e": {"Al": 2.72, "N": -2.33, "O": -2.05, "Si": 3.05, "Y": 3.66}}, "run_times": ["r²SCAN+rVV10 relaxation, perturbation theory with a field and Allen–Feldman sums in our DFT code (102 atoms): 370 s on 16 vCPUs (AMD EPYC)."]}